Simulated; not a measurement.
{"formula": "C18H10FeN4", "space_group": "P-1", "property": "effective masses", "method": {"name": "r²SCAN+rVV10 without spin–orbit coupling or phonons, as the bare bands' conductivity masses, averaged over each edge's carriers at 300 K", "program": "The DFT code and BoltzTraP2 26.3.1"}, "notes": ["A carrier's mass is the harmonic mean over directions.", "The distance to the next band is the least at one k-point, among the states within 0.1 eV of the edge.", "A density-of-states mass gives the effective density of states at 300 K, and can lie under the conductivity mass where a band isn't parabolic.", "Values are capped at 50 mₑ. A heavier mass is only rough, and the interpolation's noise can make it far too light.", "Coordinates of k are in the reciprocal axes of the conventional cell."], "caution": "Some of these results are doubtful; see the notes after them.", "structure": {"cell": {"a": 8.411, "b": 9.53, "c": 9.693, "alpha": 71.72, "beta": 91.19, "gamma": 74.31}, "sites": [["Fe", "2i", 0.2258, 0.386, 0.3351], ["C", "2i", 0.0126, 0.5002, 0.1978], ["C", "2i", 0.0749, 0.7967, 0.8236], ["C", "2i", 0.077, 0.2337, 0.1571], ["C", "2i", 0.1062, 0.9287, 0.842], ["C", "2i", 0.1109, 0.3742, 0.1546], ["C", "2i", 0.1097, 0.6025, 0.1922], ["C", "2i", 0.1673, 0.3175, 0.5455], ["C", "2i", 0.2177, 0.6924, 0.7992], ["C", "2i", 0.2147, 0.1214, 0.1254], ["C", "2i", 0.2128, 0.8974, 0.3354], ["C", "2i", 0.2562, 0.1868, 0.509], ["C", "2i", 0.2689, 0.4185, 0.5286], ["C", "2i", 0.2678, 0.5415, 0.1504], ["C", "2i", 0.2717, 0.4005, 0.1292], ["C", "2i", 0.2762, 0.9696, 0.2053], ["C", "2i", 0.4116, 0.875, 0.1589], ["C", "2i", 0.4128, 0.2068, 0.4679], ["C", "2i", 0.4207, 0.3501, 0.4808], ["N", "2i", 0.1384, 0.0337, 0.8586], ["N", "2i", 0.1594, 0.8398, 0.4402], ["N", "2i", 0.3381, 0.6105, 0.78], ["N", "2i", 0.4803, 0.1996, 0.8823], ["H", "2i", 0.043, 0.3378, 0.5764], ["H", "2i", 0.0684, 0.7084, 0.2173], ["H", "2i", 0.1126, 0.483, 0.7736], ["H", "2i", 0.2085, 0.0927, 0.5074], ["H", "2i", 0.2353, 0.5292, 0.5453], ["H", "2i", 0.2775, 0.1649, 0.0314], ["H", "2i", 0.3716, 0.5887, 0.1424], ["H", "2i", 0.376, 0.3278, 0.097], ["H", "2i", 0.507, 0.1309, 0.4289], ["H", "2i", 0.4792, 0.5999, 0.5495]], "relaxed_in": "r²SCAN+rVV10", "starting_structure": "a measured one from the Crystallography Open Database"}, "values": {"electron_mass_mₑ": 28, "electron_masses_by_direction_mₑ": {"at 20° from c": 17, "at 12° from [1−10]": 26, "at 14° from [11−1]": "over 50"}, "electron_density_of_states_mass_mₑ": 11, "effective_density_of_conduction_states_at_300_K_per_cm3": 9e+20, "conduction_bottom_at": "zone-boundary point k = (0, 0, 0.5)", "distance_to_the_next_conduction_band_eV": 0.01, "hole_mass_mₑ": "over 50", "hole_masses_by_direction_mₑ": {"at 5° from [01−1]": "over 50", "at 5° from [011]": "over 50", "at 3° from the normal to the bc plane": "over 50"}, "hole_density_of_states_mass_mₑ": 25, "effective_density_of_valence_states_at_300_K_per_cm3": 3.2e+21, "valence_top_at": "zone-boundary point k = (0, 0, 0.5)", "distance_to_the_next_valence_band_eV": 0.01}, "ground_state": {"method": "r²SCAN+rVV10", "program": "dft", "energy_above_hull_meV_per_atom": 375, "magnetic_order": "none"}, "notes_on_the_results": {"notes": ["Electrons, whose edge lies at the zone-boundary point k = (0, 0, 0.5): 16.6 mₑ at 20° from c, 26.3 at 12° from [1−10] and 110 at 14° from [11−1], with a harmonic mean of 28.1. Their density-of-states mass, with all bands and valleys, is 10.9 mₑ. At the edge's own wavevector, the next band lies 0.11 eV higher. Among the states within 0.1 eV of the edge, that vertical distance falls to about 0.01 eV.", "Holes, whose edge lies at the zone-boundary point k = (0, 0, 0.5): 100 mₑ at 5° from [01−1], 250 at 5° from [011] and 660 at 3° from the normal to the bc plane, with a harmonic mean of 190. Their density-of-states mass, with all bands and valleys, is 25.4 mₑ. At the edge's own wavevector, the next band lies 0.05 eV lower. Among the states within 0.1 eV of the edge, that vertical distance falls to about 0.01 eV.", "The gap of these bands, 0.93 eV, is well under HSE06's with spin–orbit coupling, 1.99, so their edges may be other states than the real ones, or have other shapes.", "The remaining notes are on the crystal's structure and ground state.", "Its volume ends 8% smaller than in the measured structure from which it began. The calculation leaves out thermal and zero-point expansion.", "In our tests on crystals of molecules, so narrow a gap in r²SCAN+rVV10 was typically 40 to 50% narrower than HSE06's."], "on_the_method": {"known_error": "We have no test on crystals of molecules or on bands as narrow as its electrons' and holes', whose masses depend strongly on the functional, and whose real carriers often hop as small polarons."}}, "run_times": {"this_property": ["r²SCAN+rVV10 single point with band energies, 5 runs (66 atoms, 36 k-points): from 14 s (bands at 1 k-point) to 1.8 min (bands at 320 k-points) on 16 vCPUs, summing to 4.2 min.", "BoltzTraP2, band interpolation and Boltzmann transport (66 atoms, 8 bands, 77 irreducible k-points): 4 s on 4 vCPUs (Intel Xeon).", "Together these used 67 vCPU-minutes."]}}